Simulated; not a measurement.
{"material": "amorphous Ge₃₅As₃₁Te₃₄", "nominal_atomic_percent": {"As": 31.0, "Ge": 35.0, "Te": 34.0}, "how_its_cells_were_made": "A learned potential (a NEP) cooled 6 melts of about 100 atoms (starting temperature 1200 K) at 0.7 K/ps, under 0.3 GPa, and another, PET-MAD, annealed them. VASP, in r²SCAN+rVV10 without spin, then relaxed each glass's atoms and volume at 0 K. The melts were cooled under a load, which was chosen to bring six trial glasses near their measured densities. So fast a quench leaves more disorder than a real glass has, and the composition may really crystallise or unmix.", "cell": "Number 6 of 6. One cell's values scatter about the glass's.", "atoms_in_the_cell": {"As": 32, "Ge": 36, "Te": 35}, "structure": {"method": "A learned potential's quench, last relaxed in r²SCAN+rVV10 by our DFT code.", "cubic_cell_side_angstrom": 14.396, "positions_angstrom": {"As": [[10.86, 0.93, 12.45], [0.0, 12.06, 2.17], [1.7, 12.4, 12.4], [14.21, 9.89, 5.67], [9.65, 13.8, 4.76], [12.94, 11.26, 4.0], [5.11, 6.7, 4.3], [11.83, 11.6, 12.16], [7.46, 3.49, 10.59], [10.55, 8.41, 3.82], [8.99, 7.26, 2.32], [12.01, 9.63, 6.79], [5.2, 10.88, 12.41], [0.71, 12.08, 6.41], [3.84, 10.13, 10.41], [2.16, 7.41, 1.4], [7.1, 9.57, 11.45], [5.82, 9.02, 9.42], [12.35, 6.42, 5.58], [5.12, 5.86, 11.99], [12.61, 8.5, 2.4], [7.36, 14.11, 3.86], [3.14, 6.15, 8.36], [6.28, 12.04, 4.86], [4.23, 12.27, 9.17], [7.24, 10.38, 3.24], [0.35, 9.8, 9.81], [9.08, 3.58, 0.92], [13.06, 13.19, 5.6], [14.09, 5.27, 2.47], [14.12, 7.27, 4.02], [9.7, 10.77, 3.63]], "Ge": [[10.99, 3.03, 13.8], [7.59, 6.88, 4.39], [5.46, 13.04, 11.2], [9.72, 1.88, 5.59], [12.28, 13.15, 1.47], [2.13, 13.13, 10.1], [8.82, 7.48, 10.18], [6.71, 7.52, 12.8], [10.54, 11.36, 1.38], [4.39, 8.83, 5.42], [2.76, 9.18, 13.99], [12.79, 6.28, 9.4], [7.04, 12.49, 1.94], [4.41, 2.97, 7.83], [10.01, 5.03, 2.74], [8.65, 0.05, 12.92], [0.33, 14.33, 13.08], [11.66, 12.02, 7.28], [2.03, 1.17, 9.84], [3.4, 2.11, 2.86], [12.18, 4.62, 3.89], [6.12, 10.11, 6.83], [5.19, 6.62, 9.69], [12.38, 13.65, 13.49], [4.58, 4.33, 5.29], [4.14, 12.33, 3.57], [4.5, 0.53, 12.6], [10.02, 3.87, 10.08], [4.46, 6.72, 1.89], [12.32, 1.09, 2.61], [3.04, 7.12, 12.42], [7.84, 1.46, 9.12], [12.67, 8.78, 8.99], [0.35, 12.02, 8.82], [0.53, 14.39, 2.94], [14.23, 10.82, 11.97]], "Te": [[4.52, 4.22, 1.03], [11.92, 4.62, 11.82], [9.05, 6.37, 12.69], [6.74, 1.62, 13.62], [0.05, 1.87, 11.35], [12.43, 2.26, 5.08], [5.96, 3.09, 3.31], [8.47, 12.05, 14.16], [1.58, 6.13, 10.43], [2.79, 14.3, 4.67], [4.65, 12.98, 1.09], [1.75, 2.0, 7.45], [4.19, 2.45, 10.68], [10.38, 1.69, 8.4], [9.6, 1.31, 2.09], [6.27, 1.05, 7.1], [13.96, 5.2, 7.23], [8.14, 8.48, 6.38], [0.09, 8.93, 13.68], [12.58, 13.33, 9.36], [12.27, 6.36, 0.85], [1.89, 5.39, 14.08], [6.77, 4.83, 8.45], [1.85, 0.78, 0.71], [8.61, 4.55, 5.07], [10.25, 5.95, 8.45], [10.47, 9.58, 10.15], [13.21, 2.71, 0.7], [11.05, 9.63, 13.88], [9.13, 12.65, 7.04], [2.64, 8.56, 7.37], [8.03, 13.49, 10.49], [2.11, 3.93, 4.38], [6.02, 8.5, 0.72], [2.88, 10.02, 3.6]]}}, "density": {"method": "The volume that VASP's r²SCAN+rVV10 gave after the learned potential's quench.", "known_error": "It was about 4% under the measured density in 32 chalcogenide glasses and films.", "g_per_cm3": 5.28}, "thermal_conductivity": {"method": "Calculated by the harmonic theory of Allen and Feldman, in r²SCAN+rVV10 without spin, by our plane-wave PAW DFT code. That relaxed the cell's atoms again at its volume, to 0.003 eV/Å, and found its force constants by perturbation theory, at 300 eV and Γ. They were interpolated to 4×4×4 wavevectors. The long-ranged forces of the Born charges are left out in this cell, where the filled and empty levels at that k-point, which may be a defect's, lie within 0.5 eV, and the levels there are smeared by 0.05 eV. A mode's diffusivity sums its couplings to the others by the heat flux, and we gave that sum's delta function a Gaussian's standard deviation of 0.39 meV, which is four spacings of the lower half of the modes. The modes have Bose–Einstein statistics, and the structure is frozen at every temperature. Anharmonicity, the long free paths of sound waves, any electrons' heat and a film's interfaces are left out.", "known_error": "It usually reads low, and it failed its check on changes. For about 35 chalcogenide glasses and films at room temperature, it gave a median of about 0.75 of the measured value, and 0.6 to 1.15 for eight in ten. Most bulk selenides read about 0.7, as did Ge₂Sb₂Te₅, the best-measured film, while one laboratory's films and two Te-rich glasses mostly read high. It followed the changes among bulk Ge–Ga–Se glasses, but among like tellurides it did worse than assuming none. Other temperatures are unchecked, and many such glasses soften or crystallise below 600 K.", "at_300_k_w_per_m_k": 0.155, "along_x_y_and_z_at_300_k_w_per_m_k": [0.152, 0.153, 0.16], "by_temperature_w_per_m_k": {"100 K": 0.142, "150 K": 0.15, "200 K": 0.153, "250 K": 0.154, "300 K": 0.155, "400 K": 0.156, "500 K": 0.157, "600 K": 0.157}}, "run_times": ["r²SCAN+rVV10 relaxation, perturbation theory and Allen–Feldman sums in our DFT code (103 atoms): 1,064 s on 16 vCPUs (AMD EPYC)."]}